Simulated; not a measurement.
{"series": "OH replaced by X (0.8 per nm², or 1/5 for each (1×1) cell of the unreconstructed face), on a rearranged form of hydroxylated α-Al₂O₃(1-102), with terminal OH and bridging OH", "what_changes": "the halogen X", "about": "These values are gathered from the members' own records, and the series may have further members that aren't given here. A pair of members is compared in the methods that have both. The methods disagree on it if two put it in opposite orders, each by more than any stated margin, and it's otherwise too close to tell if one is within that margin. Signs are counted likewise. A percentage is null where the mean size is within the margin. Agreement between methods doesn't show that they're right.", "quantities": [{"quantity": "the mean energy of OH(surface) + HX(g) → X(surface) + H₂O(g), in eV", "methods_and_checks": ["r²SCAN+rVV10, on the lowest structures that a search on learned potentials and DFT's relaxations found. A mean or a change counts from the starting surface. RPBE, rev-vdW-DF2 and HSE06 are single points on the r²SCAN+rVV10 structures and lattice, and of those only rev-vdW-DF2 has dispersion. The cell keeps the untreated lattice, so a modified layer can be strained. Energies have no zero-point, thermal or spin–orbit terms, and none is a barrier. These values haven't been checked against measurements. The starting surface is a rearranged form, which a search with nothing added found below the surface as it was first made."], "members": [{"member": "F", "note": "The added atoms lie on the surface, and break none of its back bonds.", "r²SCAN+rVV10": -0.57, "RPBE": -0.63, "rev-vdW-DF2": -0.52, "HSE06": -0.59}, {"member": "Cl", "note": "The added atoms lie on the surface, and break none of its back bonds.", "r²SCAN+rVV10": -0.33, "RPBE": -0.29, "rev-vdW-DF2": -0.29, "HSE06": -0.34}, {"member": "Br", "note": "The added atoms lie on the surface, and break none of its back bonds.", "r²SCAN+rVV10": -0.34, "RPBE": -0.27, "rev-vdW-DF2": -0.29, "HSE06": -0.34}], "agreement": {"margin": 0.03, "all methods": {"on_each_member's_sign": {"agree": 3, "disagree": 0}, "on_each_pair's_order": {"agree": 2, "disagree": 0, "too_close_to_tell": 1}}, "RPBE against r²SCAN+rVV10": {"on_each_member's_sign": {"agree": 3, "disagree": 0}, "on_each_pair's_order": {"agree": 2, "disagree": 0, "too_close_to_tell": 1}, "mean_difference": 0.0167, "mean_absolute_difference_as_percent_of_the_mean_size": 13.7, "mean_absolute_difference_in_changes_between_members_as_percent_of_their_mean_size": 54.2}, "rev-vdW-DF2 against r²SCAN+rVV10": {"on_each_member's_sign": {"agree": 3, "disagree": 0}, "on_each_pair's_order": {"agree": 2, "disagree": 0, "too_close_to_tell": 1}, "mean_difference": 0.0467, "mean_absolute_difference_as_percent_of_the_mean_size": 11.3, "mean_absolute_difference_in_changes_between_members_as_percent_of_their_mean_size": 4.2}, "HSE06 against r²SCAN+rVV10": {"on_each_member's_sign": {"agree": 3, "disagree": 0}, "on_each_pair's_order": {"agree": 2, "disagree": 0, "too_close_to_tell": 1}, "mean_difference": -0.01, "mean_absolute_difference_as_percent_of_the_mean_size": 2.4, "mean_absolute_difference_in_changes_between_members_as_percent_of_their_mean_size": 8.3}}}, {"quantity": "the rise of the vacuum level over the slab's inside, in eV", "methods_and_checks": ["r²SCAN+rVV10, on the lowest structures that a search on learned potentials and DFT's relaxations found. A mean or a change counts from the starting surface. RPBE, rev-vdW-DF2 and HSE06 are single points on the r²SCAN+rVV10 structures and lattice, and of those only rev-vdW-DF2 has dispersion. The cell keeps the untreated lattice, so a modified layer can be strained. Energies have no zero-point, thermal or spin–orbit terms, and none is a barrier. These values haven't been checked against measurements. The starting surface is a rearranged form, which a search with nothing added found below the surface as it was first made."], "members": [{"member": "F", "r²SCAN+rVV10": 0.21, "RPBE": 0.2, "rev-vdW-DF2": 0.2, "HSE06": 0.21}, {"member": "Cl", "r²SCAN+rVV10": 0.4, "RPBE": 0.39, "rev-vdW-DF2": 0.38, "HSE06": 0.41}, {"member": "Br", "r²SCAN+rVV10": 0.47, "RPBE": 0.46, "rev-vdW-DF2": 0.44, "HSE06": 0.48}], "agreement": {"margin": 0.03, "all methods": {"on_each_member's_sign": {"agree": 3, "disagree": 0}, "on_each_pair's_order": {"agree": 3, "disagree": 0}}, "RPBE against r²SCAN+rVV10": {"on_each_member's_sign": {"agree": 3, "disagree": 0}, "on_each_pair's_order": {"agree": 3, "disagree": 0}, "mean_difference": -0.01, "mean_absolute_difference_as_percent_of_the_mean_size": 2.8, "mean_absolute_difference_in_changes_between_members_as_percent_of_their_mean_size": 0.0}, "rev-vdW-DF2 against r²SCAN+rVV10": {"on_each_member's_sign": {"agree": 3, "disagree": 0}, "on_each_pair's_order": {"agree": 3, "disagree": 0}, "mean_difference": -0.02, "mean_absolute_difference_as_percent_of_the_mean_size": 5.6, "mean_absolute_difference_in_changes_between_members_as_percent_of_their_mean_size": 7.7}, "HSE06 against r²SCAN+rVV10": {"on_each_member's_sign": {"agree": 3, "disagree": 0}, "on_each_pair's_order": {"agree": 3, "disagree": 0}, "mean_difference": 0.00667, "mean_absolute_difference_as_percent_of_the_mean_size": 1.9, "mean_absolute_difference_in_changes_between_members_as_percent_of_their_mean_size": 3.8}}}]}